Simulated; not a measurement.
{"formula": "Li2CaOsO6", "space_group": "P2_1/c", "property": "orbital make-up of the electronic states", "method": {"name": "r²SCAN, with Löwdin's projections of the states", "program": "our DFT code", "known_error": "In our tests on 61 crystals, our DFT code and VASP agreed within 0.05 eV on a centre and 1 point on a share nine times in ten, but another choice of orbitals often changes a share by 10 to 60% of itself, and typically moves a centre by 0.1 eV, or by 0.3 for an early metal's d and 0.7 for a metal's p."}, "notes": ["Our DFT code projects the states on free atoms' orbitals, made orthogonal by Löwdin's method, and our own script averages over energy, so counts and shares are approximate.", "A shell's centre is the mean energy of the middle 80% of its filled states, over all its element's atoms, and its marks are the means around their 10% and 90% points. Its count includes its share of the bonds, so a formally empty shell has one too.", "What a shell has below the lowest energy that is counted, as in the 2s bands of N, O and F, is left out, so its count can be short.", "Energies are from the valence-band top, and states are counted down to −12 eV. A shell may have gaps between its marks, so its centre is a mean and needn't be a level. Weight in a distant band can pull a mark far out, and the centre too.", "The shares of the highest filled and the lowest empty state are means over any states that are degenerate with them. Those within 0.3 eV can differ, since a flatter band nearby can outweigh that state.", "The rest of the states lies in shells that aren't named, such as most elements' outer s, or in no orbital, as between the atoms. Most metals' empty p shells aren't projected on, so their neighbours' counts and shares take in part of that weight.", "The empty d shell of Ca is projected on for the shares, and not for the counts.", "The d shell of Ca is wide enough to take in part of the neighbours' states, so its weight in the filled states can be too high.", "These states are calculated without spin–orbit coupling, which would split Os 5d.", "The remaining notes are on the crystal's structure and ground state.", "The gap in r²SCAN is typically 20 to 30% too narrow, by our tests."], "structure": {"cell": {"a": 5.275, "b": 5.415, "c": 9.309, "beta": 123.87}, "sites": [["Li", "4e", 0.2018, 0.0242, 0.7304], ["Ca", "2a", 0, 0, 0], ["Os", "2d", 0.5, 0, 0.5], ["O", "4e", 0.1631, 0.0999, 0.2829], ["O", "4e", 0.2422, 0.6369, 0.0514], ["O", "4e", 0.4788, 0.2061, 0.0906]], "relaxed_in": "r²SCAN", "starting_structure": "a calculated one from the Alexandria database"}, "values": {"filled_shells": {"Os 5d": {"electrons_per_atom": 4.6, "centre_eV": -5.54, "lower_mark_eV": -6.0, "upper_mark_eV": -4.7}, "O 2p": {"electrons_per_atom": 4.9, "centre_eV": -2.08, "lower_mark_eV": -5.5, "upper_mark_eV": -0.3}}, "shares_within_0.3_eV_of_the_valence_band_top_percent": {"O 2p": 97, "Ca 3d": 1, "Os 5d": 1, "the rest": 1}, "shares_within_0.3_eV_of_the_conduction_band_bottom_percent": {"Os 5d": 47, "O 2p": 43, "Ca 3d": 6, "the rest": 4}, "shares_of_the_highest_filled_state_percent": {"O 2p": 97, "Os 5d": 1, "Ca 3d": 1, "the rest": 1}, "shares_of_the_lowest_empty_state_percent": {"Os 5d": 50, "O 2p": 38, "Ca 3d": 8, "the rest": 4}}, "ground_state": {"method": "r²SCAN", "program": "our DFT code", "energy_above_hull_meV_per_atom": 44, "magnetic_order": "none"}, "run_times": {"this_property": ["Our DFT code, r²SCAN single point with density of states, 2 runs (20 atoms, 100 k-points, 770-point k-mesh for the density of states): 15 to 23 s each on 16 vCPUs (AMD EPYC).", "Of these, the runs added for the analysis of the shells (methods run: r²SCAN) used 4.0 vCPU-minutes.", "Of these, the runs added for the analysis of the band edges (methods run: r²SCAN) used 6.1 vCPU-minutes.", "A calculation may also rest on runs that weren't added for it."]}}